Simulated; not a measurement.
{"formula": "Pu2C3", "space_group": "I-43d", "property": "a calculation that gave no result", "of": {"calculation": "a slab", "settings": {"faces": 3, "most_electrons": 2100, "hybrid_electrons": 1200, "states": true, "thickness": 12, "hybrid": false}, "face": "(2 1 1)", "cut": "1 of 2"}, "method": {"name": "a slab, for the crystal as relaxed in r²SCAN", "program": "dft"}, "notes": ["The remaining notes are on the crystal's structure and ground state.", "A partly filled 5f shell has several states in r²SCAN, and a calculation can end in one that is up to 0.1 eV per atom above the lowest, with another gap and another ranking of the magnetic orders. In our tests, r²SCAN's volumes for metals with moments on plutonium ran from 6% too small to 10% too large.", "The ground state's moments on plutonium are the spins alone, without the orbital moments that spin–orbit coupling brings. The real moments on plutonium, and their order, may be quite different, and in many such metals they vanish.", "DFT can miss strong correlation in the 5f bands of plutonium, so the real states at the Fermi level may be quite different.", "r²SCAN can give a metal moments that are too large, or that the real one lacks, and can choose the wrong order."], "caution": "The crystal's structure or ground state is in some doubt; see the notes after the results.", "structure": {"cell": {"a": 8.29}, "sites": [["Pu", "16c", 0.0519, 0.0519, 0.0519], ["C", "24d", 0.2937, 0, 0.25]], "relaxed_in": "r²SCAN", "starting_structure": "a measured one from the Crystallography Open Database"}, "ground_state": {"method": "r²SCAN", "program": "dft", "energy_above_hull_meV_per_atom": 0, "magnetic_order": "antiferromagnetic"}, "notes_on_the_results": {"notes": ["The slab of (2 1 1) gave no values. A run needed more time or memory than it was given.", "The remaining notes are on the crystal's structure and ground state.", "Its volume ends 6% larger than in the measured structure from which it began, which is beyond the usual error."]}, "run_times": {"this_calculation": ["The learned potential PET-OMat, first guess at the structure, which DFT may not use (20 atoms): 16 s on 4 vCPUs (AMD EPYC).", "The learned potential PET-OMat, screening and relaxations of candidate slabs, 4 runs: from 2.4 min (at most 96 atoms, 1 face) to 7.6 min (at most 96 atoms, 4 faces) on 16 vCPUs (AMD EPYC), summing to 18 min.", "r²SCAN relaxation in a fixed cell, with its SCF unconverged, 3 runs (spin-polarised, cell with vacuum): from 25 min (40 atoms, 36 k-points) to 3.2 h (80 atoms, 18 k-points) on 16 vCPUs (AMD EPYC), summing to 5.2 h.", "r²SCAN relaxation in a fixed cell, with its SCF unconverged, 4 runs (80 atoms, 24 k-points, spin-polarised, cell with vacuum): 45 to 91 min each on 32 vCPUs, summing to 4.4 h.", "r²SCAN relaxation in a fixed cell, unfinished (40 atoms, 36 k-points, spin-polarised, cell with vacuum): 5.0 h on 32 vCPUs (AMD EPYC).", "r²SCAN relaxation in a fixed cell, out of memory, 3 runs (80 atoms, spin-polarised, cell with vacuum): from 3 s (18 k-points) to 3 s (24 k-points) on 32 vCPUs (AMD EPYC), summing to 9 s.", "r²SCAN relaxation in a fixed cell, 2 runs (60 atoms, 25 k-points, spin-polarised, cell with vacuum): 89 min (6 steps) and 3.2 h (11 steps) on 16 vCPUs (AMD EPYC).", "r²SCAN single point, 2 runs (60 atoms, 49 k-points, spin-polarised, cell with vacuum): 43 to 84 min each on 32 vCPUs.", "r²SCAN single point (20 atoms, 784 k-points, spin-polarised): 18 min on 16 vCPUs (AMD EPYC).", "r²SCAN single point, with its SCF unconverged (60 atoms, 49 k-points, spin-polarised, cell with vacuum): 67 min on 16 vCPUs (AMD EPYC).", "Together these used 553 vCPU-hours."]}}